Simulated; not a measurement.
{"formula": "LaNiAs", "space_group": "P-6m2", "property": "optical response and colour of a metal", "method": {"name": "r²SCAN", "program": "dft", "known_error": "In our tests on 21 metals, its reflectance near 633 nm missed the measured one by 4 percentage points in the median, but by 19 to 28 in copper, TiN and AuAl₂, and in an earlier test by 38 in VN."}, "notes": ["The spectrum is that of independent particles, without local fields or spin–orbit coupling. The free electrons' damping isn't calculated, but taken as 0.1 eV. The transitions between bands are smeared by 0.1 eV, and their lifetimes, which would smooth peaks and dips, are left out.", "A reflectance is a flat surface's at normal incidence, and the colour is that of its mirror reflection in daylight. They and ε are means over polarisations. The film is free-standing and has that mean ε, and the sunlight is AM1.5G. The sphere is far smaller than the wavelength, and a value for a range is a mean over photon energy.", "r²SCAN misplaces the f levels of La, so the transitions from or to them are unreliable.", "The lowest plasmon is taken as the first energy at which ε₁ rises through zero with an ε₂ under 2, or under 5 if that zero is sharp. The strongest peak of energy loss can lie far higher. Over 8 eV ε₁ often grazes zero, so the plasmon can be many eV wide, and another zero could have counted. Its energy hasn't been tested against measurement."], "caution": "The crystal's structure or ground state is in some doubt; see the notes after the results.", "structure": {"cell": {"a": 4.154, "c": 12.379}, "sites": [["La", "1a", 0, 0, 0], ["La", "2g", 0, 0, 0.3334], ["Ni", "1d", "1/3", "2/3", 0.5], ["Ni", "2i", "2/3", "1/3", 0.1668], ["As", "1f", "2/3", "1/3", 0.5], ["As", "2h", "1/3", "2/3", 0.167]], "relaxed_in": "r²SCAN", "starting_structure": "a calculated one from the Alexandria database"}, "values": {"unscreened_plasma_energy_of_free_electrons_eV": 2.19, "least_unscreened_plasma_energy_over_polarisations_eV": 1.08, "polarisation_of_plasmon_and_onset": "across c", "lowest_plasmon_eV": 14.06, "interband_onset_eV": null, "reflectance_percent": {"450 nm": 38, "550 nm": 42, "633 nm": 45, "650 nm": 44}, "permittivity_at_633_nm": {"ε1": 6.3, "ε2": 16}, "interband_ε2": {"0.5 eV": 6.4, "0.75 eV": 7.3, "1 eV": 29, "1.25 eV": 20, "1.5 eV": 18, "2 eV": 16, "3 eV": 9.4, "5 eV": 8.0}, "colour_CIELAB": {"L*": 72, "a*": 1, "b*": 5, "C*": 5}, "sunlight_absorbed_by_an_opaque_piece_percent": 55, "daylight_through_a_10_nm_film_percent": 33, "width_of_hyperbolic_range_eV": 0.04, "absorption_of_a_small_sphere_in_water_um2_per_um3": {"400 to 700 nm": 16, "700 to 1350 nm": 5.6}, "mean_interband_ε2_from_800_to_2500_nm": 17}, "ground_state": {"method": "r²SCAN", "program": "dft", "energy_above_hull_meV_per_atom": 52, "magnetic_order": "none"}, "notes_on_the_results": {"notes": ["The free electrons' plasma energy is 2.19 eV (2.6 across c and 1.1 along c). The plasmon is given for light polarised across c, where the crystal conducts best. That polarisation's ε₁ first rises through zero at 0.57 eV, but with an ε₂ of 9.6 that is too damped to count as a plasmon. The lowest zero that is sharp, or has little loss, is the plasmon at 14.06 eV.", "Up to 8 eV, the mean ε₂ of the transitions between bands has local peaks of 29 at 1.0 eV and 11 at 5.5 eV. For light polarised across c, the ε₂ of the transitions between bands is already over 1 at 0.3 eV, the lowest energy that is looked at, so no onset is given. A clear window, in which it stays under 1 just above the plasmon, is looked for only where the plasmon lies under 5 eV.", "At 633 nm, by axis, ε is 7.2 + 12i across c and 4.5 + 25i along c. Depending on the polarisation, it reflects 40% across c and 55% along c, a contrast of 15 points.", "Between 0.5 and 5 eV, a small sphere of it in water absorbs with its most prominent peak at 4.48 eV, where its cross-section for each volume is 44 μm² per μm³ and ε is 1.1 + 7.4i for the polarisation that absorbs most. The sphere's plasmon needs ε₁ near −3.5 and a small ε₂.", "From 5.91 eV to 6.54 eV, ε₁ is negative for one polarisation and positive for another, and that is the widest of several such stretches. But to count as hyperbolic it has to be larger in size than ε₂ in both, and no such range is 0.05 eV wide. Within that stretch it comes nearest at 6.20 eV, where ε is −0.95 + 7.2i across c and 1.5 + 7.2i along c.", "The remaining notes are on the crystal's structure and ground state.", "Another structure of this formula, one built by analogy with a form of LaPdAs, in space group P6_3/mmc, lies 5 meV per atom below the crystal."]}, "run_times": {"this_property": ["r²SCAN single point with independent-particle optics (9 atoms, 484 k-points, 172 bands, k·p interpolation between the k-points): 2.5 min on 4 vCPUs (AMD EPYC)."]}}